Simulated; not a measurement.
{"series": "CH3C(CH3)CH3*, on the clean faces of conductors", "what_changes": "the face", "about": "These values are gathered from the members' own records, and the series may have further members that aren't given here. A pair of members is compared in the methods that have both. The methods disagree on it if two put it in opposite orders, each by more than any stated margin, and it's otherwise too close to tell if one is within that margin. Signs are counted likewise. A percentage is null where the mean size is within the margin. Agreement between methods doesn't show that they're right.", "quantities": [{"quantity": "the energy of 4 CH4(g) → CH3C(CH3)CH3* + 3.5 H2(g), in eV", "methods_and_checks": ["Plane-wave PAW DFT. rev-vdW-DF2 made the structures and vibrations, from starts that learned potentials proposed, and r²SCAN+rVV10, optB88-vdW and RPBE are single points on those structures. optB88-vdW is close kin to rev-vdW-DF2, so their agreement shows little, and RPBE has no dispersion, so it binds large fragments too weakly. A star marks what is adsorbed. Each fragment is alone in its cell on a clean face, where a film that grows is crowded and rough. Energies are electronic, with no zero-point energy unless they say so. Against 9 binding energies of H, O and small molecules on Ru, Rh and Ir, derived from measurements, the mean absolute error was 0.33 eV (29% of the mean size) in rev-vdW-DF2, 0.49 (43%) in r²SCAN+rVV10, 0.33 (29%) in optB88-vdW and 0.29 (25%) in RPBE. In rev-vdW-DF2, all of them were too strong. RPBE's error is mostly that of NH₃ and two alkanes, which it binds too weakly or not at all. In rev-vdW-DF2, 7 differences between them of over 0.2 eV (0.61 on average) were 25% off, and 100% had the right sign. So rev-vdW-DF2 missed our pass mark (0.2 eV and 25%, with differences under 50% off and 85% right in sign). Trends between faces are barely tested. No measured case had a halogen, a precursor or a large ligand, or was on Mo or a compound."], "members": [{"member": "CsCl-type RuSi(110)", "rev-vdW-DF2": 2.31, "r²SCAN+rVV10": 2.59, "optB88-vdW": 2.13, "RPBE": 3.63}, {"member": "HfN(100)", "rev-vdW-DF2": 1.71, "r²SCAN+rVV10": 1.71, "optB88-vdW": 1.54, "RPBE": 3.04}, {"member": "NiAl(100)", "rev-vdW-DF2": 1.61, "r²SCAN+rVV10": 1.88, "optB88-vdW": 1.53, "RPBE": 2.89}, {"member": "Ru(0001)", "rev-vdW-DF2": 2.0, "r²SCAN+rVV10": 2.08, "optB88-vdW": 2.0, "RPBE": 3.77}, {"member": "Ru(10-11)", "rev-vdW-DF2": 1.91, "r²SCAN+rVV10": 2.0, "optB88-vdW": 1.9, "RPBE": 3.58}, {"member": "Ru(10-15)", "rev-vdW-DF2": 1.54, "r²SCAN+rVV10": 1.59, "optB88-vdW": 1.58, "RPBE": 3.16}, {"member": "RuAl(100)", "rev-vdW-DF2": 1.86, "r²SCAN+rVV10": 2.26, "optB88-vdW": 1.76, "RPBE": 3.08}, {"member": "RuAl(110)", "note": "In DFT 1 of its 5 starts didn't stay whole, and the lowest of those became CH3C(CH2)CH3* + H*, so this minimum may be a high and short-lived one, whose energy is no guide to how strongly the face binds it.", "rev-vdW-DF2": 2.18, "r²SCAN+rVV10": 2.3, "optB88-vdW": 2.25, "RPBE": 3.75}, {"member": "TiN(100)", "rev-vdW-DF2": 2.32, "r²SCAN+rVV10": 2.39, "optB88-vdW": 2.16, "RPBE": 3.71}, {"member": "tetragonal WSi₂(112)", "rev-vdW-DF2": 1.21, "r²SCAN+rVV10": 1.42, "optB88-vdW": 1.15, "RPBE": 2.53}, {"member": "β-Mo₂N(001)", "rev-vdW-DF2": 1.77, "r²SCAN+rVV10": 1.87, "optB88-vdW": 1.7, "RPBE": 3.39}, {"member": "ε-TaN(10-11)", "rev-vdW-DF2": 1.62, "r²SCAN+rVV10": 1.72, "optB88-vdW": 1.55, "RPBE": 3.2}], "agreement": {"margin": 0.05, "all methods but RPBE": {"on_each_member's_sign": {"agree": 12, "disagree": 0}, "on_each_pair's_order": {"agree": 53, "disagree": 5, "too_close_to_tell": 8}}, "all methods": {"on_each_member's_sign": {"agree": 12, "disagree": 0}, "on_each_pair's_order": {"agree": 45, "disagree": 15, "too_close_to_tell": 6}}, "r²SCAN+rVV10 against rev-vdW-DF2": {"on_each_member's_sign": {"agree": 12, "disagree": 0}, "on_each_pair's_order": {"agree": 58, "disagree": 2, "too_close_to_tell": 6}, "mean_difference": 0.147, "mean_absolute_difference_as_percent_of_the_mean_size": 8.0, "mean_absolute_difference_in_changes_between_members_as_percent_of_their_mean_size": 33.5}, "optB88-vdW against rev-vdW-DF2": {"on_each_member's_sign": {"agree": 12, "disagree": 0}, "on_each_pair's_order": {"agree": 56, "disagree": 2, "too_close_to_tell": 8}, "mean_difference": -0.0658, "mean_absolute_difference_as_percent_of_the_mean_size": 4.6, "mean_absolute_difference_in_changes_between_members_as_percent_of_their_mean_size": 24.4}, "RPBE against rev-vdW-DF2": {"on_each_member's_sign": {"agree": 12, "disagree": 0}, "on_each_pair's_order": {"agree": 49, "disagree": 9, "too_close_to_tell": 8}, "mean_difference": 1.47, "mean_absolute_difference_as_percent_of_the_mean_size": 80.3, "mean_absolute_difference_in_changes_between_members_as_percent_of_their_mean_size": 54.8}}}]}